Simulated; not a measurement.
{"formula": "Ca3AsN", "space_group": "Pnma", "property": "lattice thermal conductivity", "of": {"temperature_K": 300}, "method": {"name": "the phonons' Boltzmann equation with three-phonon, four-phonon and isotope scattering, and wave-like tunnelling between branches, on forces from r²SCAN", "program": "The DFT code, phono3py 4.13 and FourPhonon 1.3, with our own scripts for the force constants", "known_error": "In our test of r²SCAN near 300 K on 44 crystals that are bonded in three dimensions, it lay typically 13% above single crystals' measured values and 50% above polycrystals', and one in ten was off by a factor of 2."}, "notes": ["The conductivity is a mean over directions, for the perfect lattice as it is at 0 K, whether or not that survives to this temperature.", "The force constants were fitted to the forces in 70 randomly displaced supercells, with Born charges found by perturbation theory with r²SCAN.", "The strongest bonds set the cubic forces' share, which says little of a loosely held atom.", "The carriers' medians are weighted by the heat that each mode carries, and that of the free path needn't be the product of the other two. These medians follow whichever modes still carry the heat, so more scattering can raise them.", "Branches are counted from the lowest at each wavevector.", "The phonons' mesh has 405 wavevectors, and a listed mode's share of the heat is that of all its equivalent wavevectors together. The modes nearest Γ also stand for the longer waves that the mesh misses, so their shares, and those of the lowest frequencies, depend on the mesh.", "Tunnelling between branches is in the conductivity, and is left out of the shares of the heat and of the medians.", "The grains' walls are taken to scatter every phonon. The values by axis within one grain have the bulk crystal's tunnelling.", "An element's sites are numbered in the order in which the structure lists them.", "Wavevectors q are in the reciprocal axes of the conventional cell.", "The remaining notes are on the crystal's structure and ground state.", "The gap in r²SCAN is typically 20 to 30% too narrow, by our tests."], "values": {"conductivity_W_per_m_K": 2.4, "conductivity_by_axis_W_per_m_K": {"a": 2.5, "b": 2.3, "c": 2.4}, "isotopically_pure_conductivity_W_per_m_K": 2.4, "conductivity_in_100_nm_grains_W_per_m_K": 2.1, "conductivity_by_axis_within_one_100_nm_grain_W_per_m_K": {"a": 2.1, "b": 2.0, "c": 2.1}, "frequency_below_which_heat_is_carried_in_100_nm_grains_cm-1": {"50%": 145, "90%": 396}, "percent_of_heat_by_the_lowest_three_branches_in_100_nm_grains": 27, "lattice_thermal_diffusivity_mm2_per_s": 1.3, "isochoric_heat_capacity_MJ_per_m3_K": 1.75, "heat_carriers": {"median_free_path_nm": 2.7, "median_speed_km_per_s": 2.4, "median_lifetime_ps": 1.5, "percent_of_heat_capacity_that_carries_half_the_heat": 9.2}, "frequency_below_which_heat_is_carried_cm-1": {"50%": 108, "90%": 389}, "percent_of_heat_by_frequency_cm-1": {"0 to 50": 28, "50 to 100": 20, "100 to 150": 9, "150 to 200": 9, "200 to 250": 10, "250 to 300": 3, "300 to 350": 5, "350 to 400": 9, "400 to 450": 6, "over 450": 1}, "percent_of_heat_by_branch": {"1": 11, "2": 19, "3": 6, "4": 2, "5": 2, "6": 1, "7 to 60": 58}, "modes_that_carry_the_most_heat": [{"branch": 2, "at": "q = (1/9, 0, 0)", "equivalent_wavevectors": 2, "frequency_cm-1": 22, "speed_km_per_s": 3.9, "lifetime_ps": 61, "percent_of_heat": 3.7}, {"branch": 2, "at": "q = (0, 0, 1/9)", "equivalent_wavevectors": 2, "frequency_cm-1": 21, "speed_km_per_s": 3.8, "lifetime_ps": 51, "percent_of_heat": 3.0}, {"branch": 2, "at": "q = (1/9, 0, 1/9)", "equivalent_wavevectors": 4, "frequency_cm-1": 30, "speed_km_per_s": 3.7, "lifetime_ps": 25, "percent_of_heat": 2.4}, {"branch": 2, "at": "q = (0, 1/5, 0)", "equivalent_wavevectors": 2, "frequency_cm-1": 27, "speed_km_per_s": 3.7, "lifetime_ps": 30, "percent_of_heat": 2.2}, {"branch": 1, "at": "q = (0, 1/5, 0)", "equivalent_wavevectors": 2, "frequency_cm-1": 27, "speed_km_per_s": 3.7, "lifetime_ps": 26, "percent_of_heat": 2.0}, {"branch": 1, "at": "q = (1/9, 0, 1/9)", "equivalent_wavevectors": 4, "frequency_cm-1": 28, "speed_km_per_s": 3.3, "lifetime_ps": 20, "percent_of_heat": 1.6}, {"branch": 2, "at": "q = (1/9, 1/5, 1/9)", "equivalent_wavevectors": 8, "frequency_cm-1": 39, "speed_km_per_s": 3.4, "lifetime_ps": 7.3, "percent_of_heat": 1.2}, {"branch": 2, "at": "q = (1/9, 1/5, 0)", "equivalent_wavevectors": 4, "frequency_cm-1": 34, "speed_km_per_s": 3.4, "lifetime_ps": 10, "percent_of_heat": 1.0}], "heat_capacity_weighted_anharmonic_linewidth_percent_of_frequency": 2.8, "cubic_forces_at_classical_thermal_displacements_percent_of_harmonic": 15, "four_phonon_percent_of_heat_carrying_phonons_scattering": 14, "tunnelling_percent_of_conductivity": 17}, "structure": {"cell": {"a": 6.699, "b": 9.502, "c": 6.701}, "sites": [["Ca", "4c", 0.0062, 0.25, 0.0396], ["Ca", "8d", 0.2186, 0.0204, 0.7186], ["As", "4c", 0.4834, 0.25, -0.0019], ["N", "4a", 0, 0, 0]], "relaxed_in": "r²SCAN", "starting_structure": "a measured one from the Crystallography Open Database"}, "ground_state": {"method": "r²SCAN", "program": "dft", "energy_above_hull_meV_per_atom": 0, "magnetic_order": "none"}, "notes_on_the_results": {"notes": ["The conductivity would be 16% higher without four-phonon scattering, and unchanged in the relaxation-time approximation.", "Our own correction for the longest sound waves, which phono3py's mesh samples poorly, gives 8% of the conductivity.", "Tunnelling isn't calculated again for the mean values without four-phonon scattering, with one isotope of each element and in grains, but is held at 0.39 W/(m K).", "By the fitted force constants, the lowest optical mode at Γ is 39 cm⁻¹, with 93% of its kinetic energy on Ca (47% on Ca1 and 46% on Ca2); and the lowest mode of the waves that double the cell, at q = (1/2, 0, 1/2), is 36 cm⁻¹, with 90% of its kinetic energy on Ca (47% on Ca1 and 44% on Ca2). Under 40 cm⁻¹ the fit can be off by tens of cm⁻¹, and can hide a weak instability.", "A separate calculation of its harmonic spectrum, by frozen waves, found no imaginary mode at its own wavevectors."]}, "run_times": {"this_property": ["Drawing of randomly displaced supercells: 2 s on 4 vCPUs (Intel Xeon).", "r²SCAN single point, 74 runs: from 14 s (60 atoms, 2×2×2 k-mesh) to 1.7 min (100 atoms, 12 k-points) on 16 vCPUs (AMD EPYC), summing to 39 min.", "r²SCAN DFPT permittivity and Born charges with their ground state (20 atoms, 72 k-points, further k-points of its own for the field's response): 90 s on 16 vCPUs (AMD EPYC).", "phono3py and FourPhonon, phonon Boltzmann transport with three-phonon scattering and randomly sampled four-phonon processes, after a fit of force constants to given forces (20 atoms, 405 three-phonon q-points): 5.2 min on 16 vCPUs (AMD EPYC).", "Together these used 12 vCPU-hours."]}}